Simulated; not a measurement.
{"formula": "YScO3", "space_group": "P6_3cm", "property": "point defect", "of": {"defect": "Er on Y's site", "site": ["Y", "2a", 0, 0, 0]}, "method": {"name": "HSE06 supercell at one k-point, with the atoms held where r²SCAN left them after a search in PBEsol, and corrected for its size, with the 4f electrons of Er held in the core, as many as Er³⁺ has", "program": "VASP 6.6.1, with our DFT code for the band gap and the permittivities, and pydefect 0.10.1 for the correction", "known_error": "This sort of defect wasn't checked systematically, but donors' levels deeper than 0.1 eV were 0.3 eV from measured ones on average, and anion vacancies' 0.5 eV; any level at which the 4f shell of Er gains or loses an electron is missing, and so is any charge that needs one."}, "notes": ["An electron that might trap itself beside it wasn't sought.", "The remaining notes are on the crystal's structure and ground state.", "The gap in r²SCAN is typically 20 to 30% too narrow, by our tests."], "caution": "Some of these results are doubtful; see the notes after them.", "values": {"stable_charges": null, "transition_levels": null}, "structure": {"cell": {"a": 6.168, "c": 12.178}, "sites": [["Y", "2a", 0, 0, 0], ["Y", "4b", "1/3", "2/3", 0.0382], ["Sc", "6c", 0.3337, 0, 0.2726], ["O", "2a", 0, 0, 0.2979], ["O", "4b", "1/3", "2/3", 0.2532], ["O", "6c", 0.3081, 0, 0.105], ["O", "6c", 0.3588, 0, 0.4392]], "relaxed_in": "r²SCAN", "starting_structure": "a calculated one from the Materials Project"}, "ground_state": {"method": "r²SCAN", "program": "our DFT code", "energy_above_hull_meV_per_atom": 24, "magnetic_order": "none"}, "notes_on_the_results": {"notes": ["Charges from +2 to −2 were calculated, in a supercell of 90 atoms whose images lie 10.7 Å apart. There, at one mean-value k-point, away from Γ, VASP relaxed 17 defect structures with PBEsol, and then, with r²SCAN, the best at each charge that the defect held. A relaxation stops, often at its first step in the second functional, once it is predicted to gain under 4 meV more in the first or 8 meV in the second, and that gain is counted. One that runs out of steps may have up to 50 meV left. The size correction (after Kumagai and Oba) uses a static permittivity of 13.2 to 19.0 by axis. Of two sites it is on the one that is lowest at a charge of 0, by 0.01 eV in PBEsol. Its other charges were started only there, and on another site its levels may differ.", "VASP then ran HSE06 on three of the defect's structures and on the perfect cell, with the atoms held. Those are the states that were stable in r²SCAN or might become so, and the hybrid hasn't tested any other charge. The valence-band top is the perfect cell's highest level, moved by r²SCAN's step from its k-point to the true top, and the gap of 4.9 eV is HSE06's by our DFT code.", "Its levels in HSE06 aren't settled, since the study in r²SCAN, with self-interaction taken out, traps a hole on it, and the hybrid binds it less than that study does, and by under 0.6 eV if at all, on a structure from that study.", "Counting from the valence-band top, the study from r²SCAN's energies, in the same gap, has (+1/0) at 0.43 eV. That study's energy at a charge of +1 isn't plain r²SCAN's, whose self-interaction tends to spread a carrier. The trapped hole's energy is taken from its orbital, as calculated in the same structure without that carrier. Not all of that study's levels are settled.", "These further numbers aren't settled. By HSE06's own states, at +2, +1 and 0, the metastable (+1/0) lies 0.07 eV above the valence-band top, and (+2/0) lies 0.24 eV above the valence-band top.", "The remaining notes are on the crystal's structure and ground state.", "Another structure of this formula, one from the Materials Project in space group Pnma, lies 9 meV per atom below the crystal."]}, "run_times": {"this_property": ["Our DFT code, r²SCAN single point (30 atoms, 32 k-points): 16 s on 4 vCPUs (AMD EPYC).", "Our DFT code, HSE06 single point with band energies (30 atoms, 18 k-points, bands at 1 k-point): 80 s on 16 vCPUs (AMD EPYC).", "Our DFT code, r²SCAN single point with band energies (30 atoms, 75 k-points, bands at 4 k-points): 20 s on 4 vCPUs (AMD EPYC).", "Our DFT code, r²SCAN DFPT Γ-point phonons, permittivity and Born charges with their ground state (30 atoms, 32 k-points, further k-points of its own for the field's response): 98 s on 16 vCPUs (AMD EPYC).", "pydefect, finite-size charge corrections, 22 runs: 2 to 6 s each on 4 vCPUs, summing to 59 s.", "Its runs, timed or not, include those on the perfect crystal, and the semilocal search for the defect's structures."]}}